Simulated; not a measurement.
{"formula": "Zr3Mn8Si", "space_group": "Cm", "property": "magnetic ground state among collinear orders", "method": {"name": "r²SCAN", "program": "dft", "known_error": "On metals of V to Ni other than oxides and halides in our tests, it told rightly whether a magnet has a net moment or is an antiferromagnet in 82 of 96, made strong magnets' net moments 14% too large on average, and gave moments to 13 of 22 that have no magnetic order. Its competing phases and elements may have used any of our builds. Put on one zero, their energies agreed within 0.13 meV per atom in nine of ten, but about one magnetic run in fifty ended in another state."}, "notes": ["The moments are spins alone, and a site's is that within a sphere whose radius is about 0.4 of its atom's shortest bond.", "A label such as Zr2 counts that element's sites, in the structure's order.", "Plain r²SCAN's moments in the antiferromagnetic metals that we tested were about right where the measured ones are large, but 1 to 2 μB too high where those are about 2 μB or less. Plain r²SCAN also gives moments, small or large, to many metals that have no magnetic order.", "r²SCAN's large moments on Mn made several metals' volumes over 5% too large in our tests."], "caution": "Some of these results are doubtful; see the notes after them.", "values": {"magnetic_order": "antiferromagnetic", "kind_of_order_is_decided_in_this_method": true, "net_moment_μB_per_formula_unit": 0.0, "site_moments_μB": {"Zr2": [0.27, -0.27], "Zr1": [0.19, -0.19], "Zr3": [0.26, -0.26], "Mn2": [3.19, -3.19], "Mn3": [3.15, -3.15], "Mn6": [3.04, -3.04], "Mn1": [3.1, -3.1], "Mn5": [3.01, -3.01], "Mn4": [3.18, -3.18]}, "list_of_orders": [{"order": "the ground state's order (spins opposed in 5/6 of the Mn–Mn pairs at 2.51 Å, all at 2.54 Å and all at 2.59 Å)", "energy_meV_per_magnetic_atom": -256}, {"order": "spins opposed in 5/6 of the Mn–Mn pairs at 2.51 Å, all at 2.54 Å and none at 2.59 Å", "energy_meV_per_magnetic_atom": -235}, {"order": "spins opposed in 7/12 of the Mn–Mn pairs at 2.51 Å, all at 2.54 Å and all at 2.59 Å", "energy_meV_per_magnetic_atom": -230}, {"order": "spins opposed in 7/12 of the Mn–Mn pairs at 2.51 Å, 2/3 at 2.54 Å and 1/3 at 2.59 Å", "energy_meV_per_magnetic_atom": -192}, {"order": "parallel spins on Mn with Zr opposed", "energy_meV_per_magnetic_atom": 0}]}, "structure": {"cell": {"a": 8.808, "b": 5.219, "c": 8.109, "beta": 90.58}, "sites": [["Zr", "2a", 0, 0, 0], ["Zr", "2a", 0.0011, 0, 0.634], ["Zr", "2a", 0.3201, 0, 0.1569], ["Mn", "2a", 0.4856, 0, 0.8162], ["Mn", "2a", 0.6578, 0, 0.0685], ["Mn", "2a", 0.6614, 0, 0.5711], ["Mn", "2a", 0.833, 0, 0.3213], ["Mn", "4b", 0.0777, 0.2436, 0.3297], ["Mn", "4b", 0.2456, 0.2459, 0.819], ["Si", "2a", 0.3142, 0, 0.5162]], "relaxed_in": "r²SCAN", "starting_structure": "a calculated one from the Materials Project"}, "ground_state": {"method": "r²SCAN", "program": "dft", "energy_above_hull_meV_per_atom": 166}, "notes_on_the_results": {"notes": ["By their coarse meshes of k-points, the list's energies can be several meV off.", "The crystal's relaxation began in space group P3m1 with 12 atoms in the primitive cell, and didn't keep that symmetry.", "Spins are opposed in all of the Mn1–Mn6 pairs at 2.47 Å and in all of the Mn3–Mn5 pairs at 2.48 Å.", "This is the lowest state found from 64 collinear starts. The list's distances and energies, per Mn, are from rougher runs with fewer k-points, on one structure close to the final one. With the two compared states relaxed and with the full k-points, this state lies 62 meV per Mn below the state that parallel spins led to. Some spins of a parallel start turned over by themselves, so there is no relaxed parallel state to compare with. The list leaves out further states, from −191 up.", "By our own fit to the orders' energies, the couplings compete. So a non-collinear order, which this search leaves out, may be lower."]}}